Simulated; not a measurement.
{"formula": "Li2MgGeS4", "space_group": "Pmn2_1", "property": "refractive index and optical absorption", "method": {"name": "r²SCAN by independent particles, moved to HSE06's gap, without excitons, local fields, phonons or spin–orbit coupling", "program": "dft", "known_error": "In our tests on 54 crystals with direct gaps over 1.2 eV, it missed the refractive index measured below the gap by 3% on average, while Abbe numbers were about a quarter too high, and absorption near the edge was often only half the measured."}, "notes": ["The onsets share the error of HSE06's gap. In our tests on 150 semiconductors to which it gave 1 to 4 eV, HSE06 missed the measured gap by 0.3 eV on average, and was up to about 1 eV too narrow in ionic ones.", "Coordinates of k are in the reciprocal axes of the conventional cell.", "The remaining notes are on the crystal's structure and ground state.", "The gap in r²SCAN is typically 20 to 30% too narrow, by our tests."], "structure": {"cell": {"a": 7.673, "b": 6.866, "c": 6.315}, "sites": [["Li", "4b", 0.2457, 0.1691, 0], ["Mg", "2a", 0, 0.3513, 0.4969], ["Ge", "2a", 0, 0.6706, 0.0027], ["S", "2a", 0, 0.3655, 0.8878], ["S", "2a", 0, 0.6807, 0.354], ["S", "4b", 0.2344, 0.8283, 0.8856]], "relaxed_in": "r²SCAN", "starting_structure": "a calculated one from the Alexandria database"}, "values": {"refractive_index_at_long_wavelengths": 2.05, "electronic_permittivity": 4.21, "refractive_index_at_589_nm": 2.12, "refractive_index_at_589_nm_by_polarisation": {"along a": 2.11, "along b": 2.11, "along c": 2.13}, "birefringence_at_long_wavelengths": 0.014, "birefringence_at_589_nm": 0.015, "abbe_number": 23, "onset_of_direct_absorption_at_1_per_μm_eV": 4.06, "onset_above_band_gap_eV": 0.2, "onset_of_direct_absorption_at_10_per_μm_eV": 4.55, "direct_absorption_at_589_nm_per_μm": 0, "efficiency_of_an_ideal_solar_cell_0.5_μm_thick_by_direct_absorption_percent": 0.0}, "ground_state": {"method": "r²SCAN", "program": "dft", "energy_above_hull_meV_per_atom": 0, "magnetic_order": "none"}, "notes_on_the_results": {"notes": ["Every transition is moved up by 0.74 eV, which makes the least direct gap 3.90 eV, as in HSE06. The band gap in HSE06 is 3.86 eV, and without phonons nothing is absorbed between the two.", "The transition across r²SCAN's least direct gap, at the zone-boundary point k = (0, 0.5, 0), is forbidden or nearly so: its Kane energy 2|p|²/m is under 0.01 eV. The first transition at that point whose mean Kane energy is 1 eV or more lies 2.05 eV higher.", "Some polarisation reaches 1 per μm at 4.01 eV, and at 4.26 eV all of them do, a spread of 0.25 eV. By axis, it is first reached at 4.01 eV along a, 4.26 eV along b and 4.15 eV along c.", "Up to 11 eV, the mean ε₂, smoothed by 0.1 eV, has peaks of 2.7 at 5.2 eV, 8.5 at 7.1 eV and 7.3 at 9.1 eV."]}, "run_times": {"this_property": ["HSE06 single point with band energies (16 atoms, 3×3×3 k-mesh, bands at 9 k-points): 23 s on 16 vCPUs (Intel Xeon).", "r²SCAN single point with independent-particle optics (16 atoms, 54 k-points, 118 bands, k·p interpolation between the k-points): 51 s on 4 vCPUs (AMD EPYC).", "r²SCAN single point with independent-particle optics (16 atoms, 54 k-points, 1 k-point for the optics, 30 empty bands): 37 s on 4 vCPUs (Intel Xeon).", "Together these used 12 vCPU-minutes."]}}